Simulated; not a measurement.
{"material": "amorphous WO₃", "defect": "O vacancy", "method": "These results are calculated by density functional theory, in the hybrid HSE06 unless a key names another functional. The film is modelled by 6 periodic cells, with no surface, which were chosen from 7 for a low energy and a wide gap. First the learned potential PET-MAD-S 1.6 quenched them from the melt at about 70 K/ps, with springs to keep hot anions from pairing. r²SCAN then aged each by keeping whichever of over 100 local disturbances lowered it, and r²SCAN+rVV10 relaxed it to zero stress. Plain r²SCAN then relaxed its atoms once more. Each site is a random O atom of a cell. The film only relaxes about the defect, and isn't melted or annealed with it. The search can move the defect by a bond or more, and to another place at each charge. Our plane-wave PAW DFT code relaxed each charge at fixed volume and spin, first in r²SCAN (500 eV) from distorted starts and from the neighbouring charges' structures, and then in HSE06 (450 eV) from the best of those, at Γ. Spin–orbit coupling and zero-point motion are left out. Charged cells have Kumagai and Oba's correction, and vertical levels that of Gake et al., both in our own code, with the film's dielectric constants from perturbation theory in r²SCAN, at Γ in one to three of its cells. A carrier that is trapped away from the defect gets a point charge of its own, even in a neutral cell. Where such a neutral has one pair and no spin, the defect's point charge is shifted by the dipole of the ions' moves. With a distant carrier the correction is rough, and can be off by more than the error stated below.", "known_error": "In our tests, mostly on vacancies, H and main-group guests in oxides and nitrides, a site's thermodynamic level in HSE06 moved by 0.05 eV in VASP at the same structures (root mean square), by 0.2 in a cell four times as large, and by 0.2 with 60% more starts, which moved a mean of six sites by 0.1. Most hardly moved, and a few by 1 eV or more. Those starts moved HSE06's vertical levels by 0.4 eV, and formation energies in both HSE06 and r²SCAN by 0.2, apart from two sites in Si₃N₄. Where we compared them, HSE06's gaps of such cells lay from about 1.5 eV under measured ones (SiO₂ and AlN) to about 1 over (Nb₂O₅), so whether a level near an edge is in a real film's gap isn't settled.", "check_against_measurements": "In HSE06, eleven vertical levels in amorphous oxides were 0.9 eV from measured absorption, photoemission and detrapping energies (root mean square), which misses our bar of 0.6, though an absorption also has the attraction that these leave out. The error in a change was 1.2 eV, against 2.1 for predicting none. HSE06's thermodynamic levels in two silicate glasses failed against redox potentials in melts: under 80% of pairs were in order, and changes were worse than predicting none. A melt compensates each charge and these cells don't, and the errors follow the defect's charge, by about 1 eV for each unit.", "definitions": "A level is the Fermi level at which two relaxed charges are equal in energy, whatever barrier lies between them. A vertical level keeps the atoms of its first charge, and has no attraction between electron and hole. Each method's edges are its own highest filled and lowest empty levels of the same cell with nothing added. They can be tail states, and they and the film's own traps can lie on the miscoordinated atoms that a fast quench leaves. U is the level at which a charge gains an electron less that at which it loses one. It is given only at sites where every carrier is on or beside the defect, so its mean needn't be the difference of the mean levels. A carrier counts as spread if under about half of it lies in a sphere of 15 atoms' volume. So small a cell can't hold a shallow, hydrogen-like state. A state with no unpaired electron is spin-restricted. Some vertical levels' final states were also tried with two unpaired electrons, of parallel or opposed spins, and the lowest that is on or beside the defect counts. Each method has its own state of each charge, which is the lowest that it found before any correction, except that one with a spread carrier has to be 0.7 eV lower to count, and one with a carrier trapped elsewhere 0.5 eV. Charges that weren't tried can be lower, as the film itself can trap further carriers. A bond is any contact within 0.45 Å of the covalent radii's sum that no third atom bridges at over 80°. But two cations, or two anions, that have two N or O neighbours in common count as bonded only if they share a filled orbital near the gap. Formation energies have the Fermi level at the method's own valence edge, and exchange atoms with O₂ molecules. They leave out what the glass itself gained, where undoing the defect shows a gain. That as first relaxed is of the vacancy where it was made, with no search.", "charges_tried": ["+2", "+1", "0", "−1", "−2"], "sites": 6, "levels": [{"charges": "+2/+1", "above_valence_edge_in_hse06_ev": null, "below_conduction_edge_in_hse06_ev": null, "above_valence_edge_by_site_in_hse06_ev": [3.4, 3.15, null, 3.32, 3.05, null], "above_valence_edge_where_all_carriers_are_on_or_beside_the_defect_in_hse06_ev": null, "above_valence_edge_in_r2scan_ev": null, "notes_on_hse06": ["At 2 of the 6 sites there is no value, as our model of point charges can't reliably place the carriers of charge +1.", "At 1 of the 6 sites a carrier lies mainly on the film's atoms beyond the defect's first neighbours at charge +1, in a trap that the film has anyway or that the defect made, or the defect has moved."]}, {"charges": "+1/0", "above_valence_edge_in_hse06_ev": null, "below_conduction_edge_in_hse06_ev": null, "above_valence_edge_by_site_in_hse06_ev": [3.5, 3.91, null, 3.37, null, null], "above_valence_edge_where_all_carriers_are_on_or_beside_the_defect_in_hse06_ev": null, "above_valence_edge_in_r2scan_ev": null, "notes_on_hse06": ["At 1 of the 6 sites a carrier lies mainly on the film's atoms beyond the defect's first neighbours at charge +1 and 0, in a trap that the film has anyway or that the defect made, or the defect has moved.", "At 1 of the 6 sites there is no value, as our model of point charges can't reliably place the carriers of charge +1.", "At 1 of the 6 sites a carrier lies mainly on the film's atoms beyond the defect's first neighbours at charge 0, in a trap that the film has anyway or that the defect made, or the defect has moved.", "At 1 of the 6 sites there is no value, as our model of point charges can't reliably place the carriers of charge 0.", "At 1 of the 6 sites there is no value, as our model of point charges can't reliably place the carriers of charge +1 and 0."]}, {"charges": "0/−1", "above_valence_edge_in_hse06_ev": null, "below_conduction_edge_in_hse06_ev": null, "above_valence_edge_by_site_in_hse06_ev": [3.69, 3.13, 3.26, 3.26, null, null], "above_valence_edge_in_r2scan_ev": null, "notes_on_hse06": ["At 3 of the 6 sites a carrier lies mainly on the film's atoms beyond the defect's first neighbours at charge 0 and −1, in a trap that the film has anyway or that the defect made, or the defect has moved.", "At 2 of the 6 sites there is no value, as our model of point charges can't reliably place the carriers of charge 0 and −1.", "At 1 of the 6 sites a carrier lies mainly on the film's atoms beyond the defect's first neighbours at charge −1, in a trap that the film has anyway or that the defect made, or the defect has moved."]}, {"charges": "−1/−2", "above_valence_edge_in_hse06_ev": null, "below_conduction_edge_in_hse06_ev": null, "above_valence_edge_by_site_in_hse06_ev": [3.79, null, 3.34, null, null, null], "above_valence_edge_in_r2scan_ev": null, "notes_on_hse06": ["At 2 of the 6 sites a carrier lies mainly on the film's atoms beyond the defect's first neighbours at charge −1 and −2, in a trap that the film has anyway or that the defect made, or the defect has moved.", "At 2 of the 6 sites there is no value, as our model of point charges can't reliably place the carriers of charge −2.", "At 2 of the 6 sites there is no value, as our model of point charges can't reliably place the carriers of charge −1 and −2."]}, {"charges": "+2/0", "above_valence_edge_in_hse06_ev": null, "below_conduction_edge_in_hse06_ev": null, "above_valence_edge_by_site_in_hse06_ev": [3.45, 3.53, 3.08, 3.35, null, null], "above_valence_edge_where_all_carriers_are_on_or_beside_the_defect_in_hse06_ev": null, "above_valence_edge_in_r2scan_ev": null, "notes_on_hse06": ["At 3 of the 6 sites a carrier lies mainly on the film's atoms beyond the defect's first neighbours at charge 0, in a trap that the film has anyway or that the defect made, or the defect has moved.", "At 2 of the 6 sites there is no value, as our model of point charges can't reliably place the carriers of charge 0."]}, {"charges": "+1/−1", "above_valence_edge_in_hse06_ev": null, "below_conduction_edge_in_hse06_ev": null, "above_valence_edge_by_site_in_hse06_ev": [3.6, 3.52, null, 3.31, null, null], "above_valence_edge_in_r2scan_ev": null, "notes_on_hse06": ["At 2 of the 6 sites a carrier lies mainly on the film's atoms beyond the defect's first neighbours at charge −1, in a trap that the film has anyway or that the defect made, or the defect has moved.", "At 1 of the 6 sites a carrier lies mainly on the film's atoms beyond the defect's first neighbours at charge +1 and −1, in a trap that the film has anyway or that the defect made, or the defect has moved.", "At 1 of the 6 sites there is no value, as our model of point charges can't reliably place the carriers of charge +1.", "At 1 of the 6 sites there is no value, as our model of point charges can't reliably place the carriers of charge −1.", "At 1 of the 6 sites there is no value, as our model of point charges can't reliably place the carriers of charge +1 and −1."]}, {"charges": "+2/−1", "above_valence_edge_in_hse06_ev": null, "below_conduction_edge_in_hse06_ev": null, "above_valence_edge_by_site_in_hse06_ev": [3.53, 3.4, 3.14, 3.32, null, null], "above_valence_edge_in_r2scan_ev": null, "notes_on_hse06": ["At 4 of the 6 sites a carrier lies mainly on the film's atoms beyond the defect's first neighbours at charge −1, in a trap that the film has anyway or that the defect made, or the defect has moved.", "At 2 of the 6 sites there is no value, as our model of point charges can't reliably place the carriers of charge −1."]}], "vertical_levels": [{"from_charge": "+2", "to_charge": "+1", "above_valence_edge_in_hse06_ev": {"mean": 3.64, "sites": 1}, "below_conduction_edge_in_hse06_ev": {"mean": 0.12, "sites": 1}, "above_valence_edge_by_site_in_hse06_ev": [null, null, null, null, null, 3.64], "notes_on_hse06": ["At 5 of the 6 sites there is no value, as a carrier lay away from the defect, the orbital nearest the gap wasn't the defect's, the changed state wasn't found on it, a calculation failed, or a relaxed state is in doubt. Any mean leaves such sites out."]}, {"from_charge": "+1", "to_charge": "+2", "above_valence_edge_in_hse06_ev": null, "below_conduction_edge_in_hse06_ev": null, "above_valence_edge_by_site_in_hse06_ev": [null, 1.72, null, 2.52, 1.99, null], "notes_on_hse06": ["At 3 of the 6 sites there is no value, as a carrier lay away from the defect, the orbital nearest the gap wasn't the defect's, the changed state wasn't found on it, a calculation failed, or a relaxed state is in doubt. Any mean leaves such sites out."]}, {"from_charge": "0", "to_charge": "+1", "above_valence_edge_in_hse06_ev": null, "below_conduction_edge_in_hse06_ev": null, "above_valence_edge_by_site_in_hse06_ev": [null, 3.11, null, null, null, null], "notes_on_hse06": ["At 5 of the 6 sites there is no value, as a carrier lay away from the defect, the orbital nearest the gap wasn't the defect's, the changed state wasn't found on it, a calculation failed, or a relaxed state is in doubt. Any mean leaves such sites out."]}], "u_by_charge_in_hse06_ev": {"+1": null}, "neutral_formation_energy_as_first_relaxed_in_hse06_ev": {"mean": 4.1, "standard_deviation": 0.95, "sites": 6}, "neutral_formation_energy_as_first_relaxed_in_r2scan_ev": {"mean": 4.41, "standard_deviation": 0.8, "sites": 6}, "states_in_hse06": [{"charge": "+2", "sites_where_it_is_the_lowest_of_the_charges_tried_somewhere_in_the_gap": 1, "sites_where_the_lowest_charge_is_unknown_as_one_has_no_energy": 5, "sites_by_unpaired_electrons": {"0": 6}, "formation_energy_in_hse06_ev": {"mean": -3.52, "standard_deviation": 0.44, "sites": 6}, "formation_energy_in_r2scan_ev": {"mean": -1.73, "standard_deviation": 0.55, "sites": 6}}, {"charge": "+1", "sites_by_where_its_carriers_lie": {"on or beside the defect": 3, "bound, but perhaps away from the defect": 2, "some trapped elsewhere in the film": 1}, "sites_where_it_is_the_lowest_of_the_charges_tried_somewhere_in_the_gap": 1, "sites_where_the_lowest_charge_is_unknown_as_one_has_no_energy": 5, "sites_by_unpaired_electrons": {"1": 6}, "sites_by_element_with_most_spin": {"W": 6}, "formation_energy_in_hse06_ev": null, "formation_energy_in_r2scan_ev": null}, {"charge": "0", "sites_by_where_its_carriers_lie": {"some trapped elsewhere in the film": 4, "on or beside the defect": 1, "bound, but perhaps away from the defect": 1}, "sites_where_it_is_the_lowest_of_the_charges_tried_somewhere_in_the_gap": 1, "sites_where_the_lowest_charge_is_unknown_as_one_has_no_energy": 5, "sites_by_unpaired_electrons": {"2": 3, "0": 3}, "sites_by_element_with_most_spin": {"W": 3}, "formation_energy_in_hse06_ev": null, "formation_energy_in_r2scan_ev": null}, {"charge": "−1", "sites_by_where_its_carriers_lie": {"some trapped elsewhere in the film": 5, "bound, but perhaps away from the defect": 1}, "sites_where_it_is_the_lowest_of_the_charges_tried_somewhere_in_the_gap": 1, "sites_where_the_lowest_charge_is_unknown_as_one_has_no_energy": 5, "sites_by_unpaired_electrons": {"1": 4, "3": 2}, "sites_by_element_with_most_spin": {"W": 6}, "formation_energy_in_hse06_ev": null, "formation_energy_in_r2scan_ev": null}, {"charge": "−2", "sites_by_where_its_carriers_lie": {"some trapped elsewhere in the film": 5, "bound, but perhaps away from the defect": 1}, "sites_where_it_is_the_lowest_of_the_charges_tried_somewhere_in_the_gap": 1, "sites_where_the_lowest_charge_is_unknown_as_one_has_no_energy": 5, "sites_by_unpaired_electrons": {"4": 4, "2": 1, "0": 1}, "sites_by_element_with_most_spin": {"W": 5}, "formation_energy_in_hse06_ev": null, "formation_energy_in_r2scan_ev": null}], "film": {"cells": 6, "atoms_in_a_cell": {"O": 81, "W": 27}, "atoms_of_all_its_cells_by_number_of_bonds_in_r2scan": {"O": {"1": 110, "2": 355, "3": 20, "4": 1}, "W": {"4": 9, "5": 70, "6": 83}}, "density_in_r2scan_rvv10_g_per_cm3": 5.28, "static_dielectric_constant_in_r2scan": 15.91, "electronic_dielectric_constant_in_r2scan": 3.56, "gap_in_hse06_ev": 3.77, "gap_in_r2scan_ev": 2.71, "cells_found_to_trap_one_hole_stably_with_nothing_added_in_hse06": "6 of 6", "level_of_that_hole_above_valence_edge_in_hse06_ev": {"mean": 0.99, "standard_deviation": 0.1, "sites": 6}, "cells_found_to_trap_one_electron_stably_with_nothing_added_in_hse06": "6 of 6", "level_of_that_electron_above_valence_edge_in_hse06_ev": {"mean": 3.38, "standard_deviation": 0.18, "sites": 6}}, "run_times": ["a batch of r²SCAN relaxations in our DFT code, 201 runs (107 to 108 atoms): 14 to 1,524 s each on 16 vCPUs (AMD EPYC, Intel Xeon).", "a batch of HSE06 relaxations in our DFT code, 61 runs (2 to 108 atoms): 22 to 1,950 s each on 16 vCPUs (AMD EPYC, Intel Xeon).", "a batch of HSE06 single points in our DFT code, 5 runs (107 atoms): 48 to 1,246 s each on 16 vCPUs (AMD EPYC).", "a further r²SCAN relaxation in our DFT code, 36 runs (107 atoms): 29 to 229 s each on 16 vCPUs (AMD EPYC, Intel Xeon).", "a further HSE06 relaxation in our DFT code, 6 runs (107 atoms): 663 to 855 s each on 8 vCPUs (Intel Xeon).", "a further HSE06 relaxation in our DFT code, 17 runs (107 atoms): 84 to 513 s each on 16 vCPUs (AMD EPYC, Intel Xeon).", "a further r²SCAN relaxation in our DFT code, 4 runs (107 atoms): 175 to 359 s each on 8 vCPUs (Intel Xeon).", "a further HSE06 single point in our DFT code (107 atoms): 185 s on 16 vCPUs (Intel Xeon).", "a further HSE06 single point in our DFT code, 2 runs (107 atoms): 536 to 795 s each on 8 vCPUs (Intel Xeon)."]}